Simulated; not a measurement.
{"formula": "GaSe", "space_group": "R-3m", "property": "lattice thermal conductivity", "of": {"temperature_K": 300}, "method": {"name": "the phonons' Boltzmann equation with three-phonon, four-phonon and isotope scattering, and wave-like tunnelling between branches, on forces from r²SCAN+rVV10", "program": "The DFT code, phono3py 4.13 and FourPhonon 1.3, with our own scripts for the force constants", "known_error": "In our test of r²SCAN+rVV10 near 300 K on 14 crystals of layers or chains, and none of molecules, it was typically a factor of 1.4 from the measured value, and mostly too high."}, "notes": ["The conductivity is a mean over directions, for the perfect lattice as it is at 0 K, whether or not that survives to this temperature.", "The force constants were fitted to the forces in 108 randomly displaced supercells, with Born charges found by perturbation theory with r²SCAN.", "Across weak bonds the value is the least sure: in three layered crystals, other random supercells moved it by 11 to 24%, and the ratio of the best direction to the worst by up to 37%.", "The strongest bonds set the cubic forces' share, which says little of a loosely held atom.", "The carriers' medians are weighted by the heat that each mode carries, and that of the free path needn't be the product of the other two. These medians follow whichever modes still carry the heat, so more scattering can raise them.", "The carriers' speed along a direction is only its part that way, and the figures that name no direction are of the mean.", "Branches are counted from the lowest at each wavevector.", "The phonons' mesh has 3,969 wavevectors, and a listed mode's share of the heat is that of all its equivalent wavevectors together. The modes nearest Γ also stand for the longer waves that the mesh misses, so their shares, and those of the lowest frequencies, depend on the mesh.", "The grains' walls are taken to scatter every phonon. The values by axis within one grain include tunnelling.", "Wavevectors q are in the reciprocal axes of the conventional cell.", "The remaining notes are on the crystal's structure and ground state.", "The gap in r²SCAN+rVV10 is typically 20 to 30% too narrow, by our tests."], "caution": "Some of these results are doubtful; see the notes after them.", "values": {"conductivity_W_per_m_K": 15, "conductivity_by_axis_W_per_m_K": {"a": 22, "b": 22, "c": 1.8}, "isotopically_pure_conductivity_W_per_m_K": 16, "conductivity_in_100_nm_grains_W_per_m_K": 7.2, "conductivity_by_axis_within_one_100_nm_grain_W_per_m_K": {"a": 10, "b": 10, "c": 0.76}, "frequency_below_which_heat_is_carried_in_100_nm_grains_cm-1": {"50%": 64, "90%": 113}, "percent_of_heat_by_the_lowest_three_branches_in_100_nm_grains": 64, "lattice_thermal_diffusivity_mm2_per_s": 9.6, "isochoric_heat_capacity_MJ_per_m3_K": 1.58, "heat_carriers": {"median_free_path_nm": 120, "median_speed_km_per_s": 2.2, "median_lifetime_ps": 47, "percent_of_heat_capacity_that_carries_half_the_heat": 2.2}, "heat_carriers_along_the_best_direction": {"median_speed_km_per_s": 1.8, "median_lifetime_ps": 46, "percent_of_heat_capacity_that_carries_half_the_heat": 1.6}, "heat_carriers_along_the_worst_direction": {"median_speed_km_per_s": 1.1, "median_lifetime_ps": 94, "percent_of_heat_capacity_that_carries_half_the_heat": 0.16}, "frequency_below_which_heat_is_carried_cm-1": {"50%": 52, "90%": 105}, "percent_of_heat_by_frequency_cm-1": {"0 to 20": 8, "20 to 40": 29, "40 to 60": 27, "60 to 80": 15, "80 to 100": 8, "100 to 120": 9, "over 120": 3}, "percent_of_heat_by_branch": {"1": 18, "2": 29, "3": 30, "4": 11, "5": 9, "6": 1, "7 to 12": 1}, "modes_that_carry_the_most_heat": [{"branch": 3, "at": "q = (1/21, 0, 0)", "equivalent_wavevectors": 6, "frequency_cm-1": 22, "speed_km_per_s": 4.3, "lifetime_ps": 360, "percent_of_heat": 5.8}, {"branch": 3, "at": "q = (0, 1/21, 1/3)", "equivalent_wavevectors": 6, "frequency_cm-1": 23, "speed_km_per_s": 4.1, "lifetime_ps": 170, "percent_of_heat": 2.0}, {"branch": 2, "at": "q = (1/21, 0, 0)", "equivalent_wavevectors": 6, "frequency_cm-1": 13, "speed_km_per_s": 2.5, "lifetime_ps": 330, "percent_of_heat": 1.8}, {"branch": 3, "at": "q = (1/21, 0, 1/3)", "equivalent_wavevectors": 6, "frequency_cm-1": 23, "speed_km_per_s": 4.0, "lifetime_ps": 140, "percent_of_heat": 1.7}, {"branch": 3, "at": "q = (1/21, 1/21, 1/3)", "equivalent_wavevectors": 12, "frequency_cm-1": 37, "speed_km_per_s": 3.8, "lifetime_ps": 84, "percent_of_heat": 1.5}, {"branch": 2, "at": "q = (1/21, 0, 1/3)", "equivalent_wavevectors": 6, "frequency_cm-1": 14, "speed_km_per_s": 2.3, "lifetime_ps": 240, "percent_of_heat": 0.9}, {"branch": 3, "at": "q = (2/21, 0, 0)", "equivalent_wavevectors": 6, "frequency_cm-1": 42, "speed_km_per_s": 4.0, "lifetime_ps": 98, "percent_of_heat": 0.9}, {"branch": 3, "at": "q = (1/21, 1/21, 0)", "equivalent_wavevectors": 6, "frequency_cm-1": 36, "speed_km_per_s": 3.9, "lifetime_ps": 94, "percent_of_heat": 0.9}], "heat_capacity_weighted_anharmonic_linewidth_percent_of_frequency": 0.68, "cubic_forces_at_classical_thermal_displacements_percent_of_harmonic": 17, "four_phonon_percent_of_heat_carrying_phonons_scattering": 9, "tunnelling_percent_of_conductivity": 0}, "measured": ["Measured on GaSe (phase not stated): thermal conductivity 9 W/(m K) (in the basal plane).", "Measured on GaSe (P-6m2): thermal conductivity 16.2 W/(m K) (single crystal, in the basal plane, 300 K, read from curves of Guseinov & Rasulov 1966).", "Measured on GaSe (P-6m2): thermal conductivity 2 W/(m K) (single crystal, along c, 300 K, read from curves of Guseinov & Rasulov 1966)."], "structure": {"cell": {"a": 3.765, "c": 24.049}, "sites": [["Ga", "6c", 0, 0, 0.0504], ["Se", "6c", 0, 0, 0.235]], "relaxed_in": "r²SCAN+rVV10", "starting_structure": "a calculated one from the Alexandria database"}, "ground_state": {"method": "r²SCAN+rVV10", "program": "dft", "energy_above_hull_meV_per_atom": 0, "magnetic_order": "none"}, "notes_on_the_results": {"notes": ["The conductivity would be 12% higher without four-phonon scattering, and 11% lower in the relaxation-time approximation.", "Our own correction for the longest sound waves, which phono3py's mesh samples poorly, gives 7% of the conductivity.", "By the fitted force constants, the lowest optical mode at Γ is 60 cm⁻¹, moving the atoms mostly perpendicular to c, with 52% of its kinetic energy on Se and 48% on Ga; and the lowest mode of the waves that double the cell, at q = (0, 0, 3/2), is 19 cm⁻¹, moving the atoms mostly perpendicular to c, with 53% of its kinetic energy on Se and 47% on Ga. Under 40 cm⁻¹ the fit can be off by tens of cm⁻¹, and can hide a weak instability. A mode can be low because its atoms are heavy, so these shares needn't show which atom is held most loosely.", "A separate calculation of its harmonic spectrum, by frozen waves, found no imaginary mode at its own wavevectors."]}, "run_times": {"this_property": ["Drawing of randomly displaced supercells: 1 s on 4 vCPUs (Intel Xeon).", "r²SCAN+rVV10 single point, 52 runs: from 7 s (32 atoms, 2×2×2 k-mesh) to 19 s (32 atoms, 24 k-points) on 16 vCPUs (AMD EPYC), summing to 9.2 min.", "r²SCAN+rVV10 single point, 60 runs: from 10 s (16 atoms, 18 k-points) to 28 s (24 atoms, 12 k-points) on 4 vCPUs (AMD EPYC), summing to 18 min.", "r²SCAN DFPT permittivity and Born charges with their ground state (4 atoms, 256 k-points, 1,372-point k-mesh for the density and further k-points of its own for the field's response): 2.1 min on 4 vCPUs (AMD EPYC).", "phono3py and FourPhonon, phonon Boltzmann transport with three-phonon scattering and randomly sampled four-phonon processes, after a fit of force constants to given forces (4 atoms, 3,969 three-phonon q-points): 6.1 min on 16 vCPUs (AMD EPYC).", "Together these used 5.4 vCPU-hours."]}}